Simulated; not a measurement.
{"formula": "LaAu3", "space_group": "Pmmn", "property": "relaxed structure and formation energy", "method": {"name": "r²SCAN", "program": "our DFT code", "known_error": "On alloys and other crystals with few anions or none in our tests, it missed measured formation enthalpies by 0.05 eV per atom and volumes by 1.5% on average. Its competing phases and elements may have used any of our builds. Put on one zero, their energies agreed within 0.13 meV per atom in nine of ten, but about one magnetic run in fifty ended in another state."}, "notes": ["A learned potential took the relaxation's first steps, and DFT finished it. No distortion of lower symmetry was looked for, except any that an order of spins or orbitals brings, so the crystal may be unstable against one.", "The values with spin–orbit coupling rest on a further run, with no atom moved. All the others leave it out. In our tests on six compounds, our DFT code and VASP differed by 0.01 eV per atom on average in the coupling's effect on the formation energy.", "The hull is built from a list of measured and predicted phases of these elements, in the same method. Most of those were relaxed by a learned potential and then loosely by DFT, which in a few left the potential's cell as it was.", "In our tests the cohesive energies of 22 transition metals missed by 0.4 eV per atom on average, and a compound carries its elements' errors in proportion.", "The states at the Fermi level are averaged over about 0.1 eV.", "A label such as Au1 counts that element's sites, in the structure's order.", "The formation energy is relative to double hcp La and fcc Au."], "structure": {"origin_choice": 2, "cell": {"a": 5.311, "b": 6.786, "c": 5}, "sites": [["La", "2a", 0.25, 0.25, 0.158], ["Au", "2b", 0.25, 0.75, 0.1699], ["Au", "4e", 0.25, 0.5303, 0.6573]], "relaxed_in": "r²SCAN", "before_relaxation": {"source": "a calculated one from the Alexandria database", "space_group": "Pmmn", "origin_choice": 2, "cell": {"a": 5.266, "b": 6.783, "c": 5.095}, "sites": [["La", "2a", 0.25, 0.25, 0.1642], ["Au", "2b", 0.25, 0.75, 0.1802], ["Au", "4e", 0.25, 0.5221, 0.6668]]}}, "values": {"formation_energy_eV_per_atom": -0.738, "energy_above_hull_meV_per_atom": 36, "cohesive_energy_eV_per_atom": 4.29, "band_gap_eV": 0.0, "states_at_fermi_level_per_eV_per_atom": 0.28, "unenhanced_sommerfeld_coefficient_mJ_per_K2_per_mol_of_atoms": 0.66, "density_g_per_cm3": 13.45, "volume_Å3_per_atom": 22.52, "magnetic_order": "none", "formation_energy_with_spin_orbit_eV_per_atom": -0.724, "band_gap_with_spin_orbit_eV": 0.0, "states_at_fermi_level_with_spin_orbit_per_eV_per_atom": 0.29, "dimensions_of_bonding": 3, "is_polar": false, "nearest_neighbours_Å": {"Au–Au": 2.86, "La–Au": 3.12}, "neighbours": {"La": "12 Au at 3.12 to 3.39 Å [anticuboctahedron]", "Au1": "8 Au (2 at 2.86, 2 at 2.97 and 4 at 3.38 Å) and 4 La (2 at 3.12 and 2 at 3.39 Å) [anticuboctahedron]", "Au2": "7 Au at 2.86 to 3.38 Å and 4 La (2 at 3.14 and 2 at 3.18 Å)"}, "lowest_mixture_of_other_formulas": [{"formula": "La14Au51", "space_group": "P-6", "share_of_atoms": 0.707, "formation_energy_eV_per_atom": -0.712, "structure_is_from": "the Materials Project"}, {"formula": "LaAu2", "space_group": "Imma", "share_of_atoms": 0.293, "formation_energy_eV_per_atom": -0.883, "structure_is_from": "the Materials Project"}], "energy_above_that_mixture_meV_per_atom": 25}, "notes_on_the_results": {"notes": ["The crystal lies 36 meV per atom above another structure of this formula, one from our own calculations in space group P2_1/m. That structure has a formation energy of −0.774 eV per atom and 22.4 Å³ per atom, and is listed with 8 atoms in its primitive cell. On its own mesh of k-points, that structure's gap is zero in r²SCAN.", "The relaxed crystal is itself among the listed phases, one built by analogy with a form of SmAu₃.", "No lower state came from starting with parallel spins.", "Its electrons could fill whole bands, but these overlap the next by at least 1.22 eV."]}, "run_times": {"relaxation_and_ground_state": ["The learned potential PET-MAD, first guess at the structure, which DFT may not use (8 atoms): 17 s on 4 vCPUs (Intel Xeon).", "Our DFT code, r²SCAN single point, 5 runs (8 atoms): from 13 s (200 k-points, light settings) to 31 s (480 k-points) on 4 vCPUs (Intel Xeon), summing to 1.7 min.", "Our DFT code, r²SCAN relaxation (8 atoms, 200 k-points, 6 steps): 7 s on 16 vCPUs (AMD EPYC).", "Our DFT code, r²SCAN single point with band energies (8 atoms, 240 k-points, bands at 230 k-points): 7 s on 16 vCPUs (AMD EPYC).", "Our DFT code, r²SCAN single point with density of states (8 atoms, 108 k-points, 864-point k-mesh for the density of states): 18 s on 4 vCPUs (Intel Xeon).", "Our DFT code, r²SCAN+SOC single point with density of states (8 atoms, 108 k-points, 864-point k-mesh for the density of states): 16 s on 16 vCPUs (AMD EPYC).", "Together these used 17 vCPU-minutes."]}}